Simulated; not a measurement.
{"material": "amorphous Ti₆₃Al₂₀La₁₇ oxide", "nominal_atomic_percent": {"Al": 7.1, "La": 6.04, "O": 64.48, "Ti": 22.38}, "how_its_cells_were_made": "The learned potential PET-MAD-S 1.6 cooled 6 melts of about 100 atoms (starting temperature 2800 to 3500 K) at 62 to 78 K/ps, with its pressure corrected to DFT's, to 45% of their starting temperature, and then to 300 K in a few ps. VASP, in r²SCAN+rVV10 without spin, then relaxed each glass's atoms and volume at 0 K. Springs kept the hot anions from pairing. So fast a quench leaves more disorder than a real glass has, and the composition may really crystallise or unmix.", "cell": "Number 6 of 6. One cell's values scatter about the glass's.", "atoms_in_the_cell": {"Al": 6, "La": 6, "O": 64, "Ti": 23}, "structure": {"method": "A learned potential's quench, last relaxed in r²SCAN+rVV10 by our DFT code.", "cubic_cell_side_angstrom": 10.643, "positions_angstrom": {"Al": [[9.15, 0.14, 9.56], [6.53, 9.98, 7.23], [1.28, 3.35, 6.08], [7.33, 2.33, 8.33], [2.07, 4.52, 1.39], [9.57, 5.42, 10.16]], "La": [[9.2, 1.42, 5.89], [3.95, 8.08, 9.06], [1.98, 0.48, 0.13], [10.2, 5.77, 3.14], [4.02, 6.74, 2.52], [7.52, 7.85, 9.99]], "O": [[4.47, 10.19, 10.43], [6.5, 10.1, 2.87], [2.53, 4.63, 10.36], [10.37, 8.15, 3.72], [0.14, 9.38, 6.51], [10.32, 6.47, 0.66], [0.69, 3.66, 1.92], [3.96, 2.1, 10.05], [3.44, 4.11, 2.41], [4.34, 8.98, 3.34], [3.6, 1.15, 6.94], [2.69, 7.54, 4.64], [9.63, 6.24, 8.6], [4.33, 1.63, 4.04], [5.44, 10.19, 5.83], [5.82, 1.07, 1.24], [9.5, 10.37, 4.33], [7.91, 5.09, 4.56], [0.72, 9.2, 1.26], [0.88, 1.58, 6.53], [0.87, 7.0, 7.03], [5.81, 4.95, 1.29], [8.62, 9.25, 1.82], [7.59, 10.59, 10.35], [8.65, 4.02, 2.25], [6.18, 5.4, 6.42], [2.41, 10.42, 4.87], [6.23, 0.94, 8.05], [3.61, 5.14, 5.03], [2.63, 3.91, 7.25], [10.51, 3.8, 7.32], [7.68, 8.32, 4.48], [5.9, 8.29, 1.28], [4.79, 4.23, 8.65], [6.15, 6.61, 3.54], [5.39, 7.68, 5.71], [3.18, 9.08, 6.87], [3.12, 7.99, 0.76], [6.19, 8.77, 8.4], [10.4, 1.06, 10.31], [8.75, 1.34, 2.21], [8.11, 6.63, 2.14], [5.87, 3.92, 3.7], [2.22, 2.78, 4.55], [1.45, 7.62, 9.48], [3.51, 6.4, 7.29], [3.24, 0.39, 2.11], [6.89, 1.86, 5.2], [1.75, 6.16, 2.02], [7.82, 5.42, 10.19], [0.69, 0.91, 2.74], [8.17, 9.86, 6.6], [4.98, 3.24, 6.01], [8.91, 1.47, 8.37], [1.65, 2.27, 9.13], [7.76, 3.39, 7.03], [5.53, 6.47, 9.71], [10.04, 2.99, 4.35], [10.08, 3.78, 10.07], [0.86, 5.12, 5.39], [8.93, 6.91, 6.06], [1.59, 10.09, 8.57], [9.59, 9.14, 9.1], [6.63, 2.84, 9.83]], "Ti": [[7.14, 8.13, 2.7], [6.95, 6.76, 5.28], [10.23, 9.65, 2.74], [6.12, 4.81, 10.15], [4.43, 4.86, 6.95], [5.46, 1.11, 10.06], [10.07, 2.57, 2.65], [7.13, 4.95, 2.63], [10.14, 5.75, 6.96], [9.32, 8.87, 5.47], [3.06, 3.48, 9.09], [4.0, 3.59, 4.03], [4.84, 10.0, 1.85], [5.11, 1.36, 5.65], [10.52, 2.57, 8.93], [2.37, 1.06, 3.66], [2.27, 6.35, 5.86], [1.3, 7.56, 0.66], [2.16, 0.17, 6.81], [4.08, 8.84, 5.27], [0.48, 8.63, 8.22], [7.54, 0.28, 1.58], [6.82, 3.78, 5.47]]}}, "density": {"method": "The volume that VASP's r²SCAN+rVV10 gave after the learned potential's quench.", "known_error": "It was 4% from the measured density (root mean square) in 45 oxide glasses and dense films.", "g_per_cm3": 4.3}, "thermal_conductivity": {"method": "Calculated by the harmonic theory of Allen and Feldman, in r²SCAN+rVV10 without spin, by our plane-wave PAW DFT code. That relaxed the cell's atoms again at its volume, to 0.003 eV/Å, and found its force constants by perturbation theory, at 500 eV and Γ. They were interpolated to 4×4×4 wavevectors, with the long-ranged forces of the Born charges. A mode's diffusivity sums its couplings to the others by the heat flux, and we gave that sum's delta function a Gaussian's standard deviation of 1.2 meV, which is four spacings of the lower half of the modes. The modes have Bose–Einstein statistics, and the structure is frozen at every temperature. Anharmonicity, the long free paths of sound waves, any electrons' heat and a film's interfaces are left out.", "known_error": "It usually reads low, and it failed its check on films. For about 55 bulk oxide glasses at room temperature, it gave a median 0.8 of the measured value, and 0.65 to 1.1 for eight in ten. About a quarter of those were measured as diffusivities, which we multiplied by our own heat capacities. For 19 oxide and nitride films the median was 0.8 too, but that range was 0.5 to 1.6, and it predicted the changes between one laboratory's films no better than assuming none. In–Zn and In–Ga–Zn oxides read 0.45 to 0.75, and no oxide of Hf or Zr could be checked. Other temperatures are nearly unchecked, and the cold values can be much lower still, as Si₃N₄'s was at 100 K.", "at_300_k_w_per_m_k": 1.03, "along_x_y_and_z_at_300_k_w_per_m_k": [1.04, 1.07, 0.962], "by_temperature_w_per_m_k": {"100 K": 0.459, "150 K": 0.672, "200 K": 0.83, "250 K": 0.944, "300 K": 1.03, "400 K": 1.13, "500 K": 1.19, "600 K": 1.23}}, "dielectric_response": {"method": "Perturbation theory in r²SCAN+rVV10 by our DFT code, on a shifted 2×2×2 mesh, with the ions' part from the harmonic modes at Γ. One soft mode can dominate that part in a cell.", "known_error": "These weren't themselves checked against measurements. In 356 oxide cells both constants were a median 2% above those of a method in VASP, whose static constant erred by about 25% against measured oxides. That one was 1.6 to 1.8 times too high for five of nine films with much La or Zr, and only 0.4 to 0.6 of the four highest measured constants, those of Nb₂O₅, SrTa₂O₆, LaLuO₃ and a bismuth borate.", "electronic_dielectric_constant": 4.7, "static_dielectric_constant": 24.4, "mean_born_charges_e": {"Al": 3.19, "La": 4.41, "O": -2.47, "Ti": 4.88}}, "run_times": ["r²SCAN+rVV10 relaxation, perturbation theory with a field and Allen–Feldman sums in our DFT code (99 atoms): 406 s on 16 vCPUs (AMD EPYC)."]}